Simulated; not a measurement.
{"formula": "CsRbPtH2", "space_group": "R3m", "property": "relaxed structure and formation energy", "method": {"name": "r²SCAN+rVV10", "program": "our DFT code"}, "notes": ["A learned potential took the relaxation's first steps, and DFT finished it. No distortion of lower symmetry was looked for, except any that an order of spins or orbitals brings, so the crystal may be unstable against one.", "The values with spin–orbit coupling rest on a further run, with no atom moved. All the others leave it out. In our tests on six compounds, our DFT code and VASP differed by 0.01 eV per atom on average in the coupling's effect on the formation energy.", "The hull is built from a list of measured and predicted phases of these elements, in the same method. Most of those were relaxed by a learned potential and then loosely by DFT, which in a few left the potential's cell as it was.", "In our tests the cohesive energies of 22 transition metals missed by 0.4 eV per atom on average, and a compound carries its elements' errors in proportion.", "The formation energy leaves out zero-point energy, which matters with so much hydrogen.", "A label such as H1 counts that element's sites, in the structure's order.", "The formation energy is relative to bcc Cs, bcc Rb, fcc Pt and H₂ molecules.", "Our list of phases has no other structure of this formula, so none was compared.", "The gap in r²SCAN+rVV10 is typically 20 to 30% too narrow, by our tests.", "With spin–orbit coupling a gap in r²SCAN+rVV10 is usually too narrow, so it needn't be nearer the real one than the gap without."], "values": {"formation_energy_eV_per_atom": -0.351, "energy_above_hull_meV_per_atom": 24, "cohesive_energy_eV_per_atom": 2.83, "band_gap_eV": 2.52, "gap_is_direct": false, "least_direct_gap_eV": 2.56, "density_g_per_cm3": 4.71, "volume_Å3_per_atom": 29.31, "magnetic_order": "none", "formation_energy_with_spin_orbit_eV_per_atom": -0.324, "band_gap_with_spin_orbit_eV": 2.07, "least_direct_gap_with_spin_orbit_eV": 2.11, "dimensions_of_bonding": 3, "is_polar": true, "nearest_neighbours_Å": {"Pt–H": 1.65, "Rb–H": 2.84, "Cs–H": 2.95}, "neighbours": {"Cs": "4 H (1 at 2.95 and 3 at 3.09 Å) [CsH₄, all to one side, with angles of 84 and 119°]", "Rb": "4 H (1 at 2.84 and 3 at 3.08 Å) [RbH₄, all to one side, with angles of 86 and 120°]", "Pt": "2 H at 1.65 and 1.67 Å (180° apart)", "H1": "1 Pt at 1.67 Å, 1 Rb at 2.84 Å and 3 Cs at 3.09 Å", "H2": "1 Pt at 1.65 Å, 1 Cs at 2.95 Å and 3 Rb at 3.08 Å"}, "shortest_distances_of_other_pairs_Å": {"Cs–Pt": 3.36, "Rb–Pt": 3.4}, "lowest_mixture_of_other_formulas": [{"formula": "Cs2PtH2", "space_group": "I4/mmm", "share_of_atoms": 0.5, "formation_energy_eV_per_atom": -0.392, "structure_is_by_analogy": true}, {"formula": "Rb2PtH4", "space_group": "P4_2/mnm", "share_of_atoms": 0.35, "formation_energy_eV_per_atom": -0.462, "structure_is_from": "the Materials Project"}, {"formula": "RbPt2", "space_group": "Cmce", "share_of_atoms": 0.075, "formation_energy_eV_per_atom": -0.23, "structure_is_by_analogy": true}, {"formula": "Rb", "share_of_atoms": 0.075}], "energy_above_that_mixture_meV_per_atom": 24}, "structure": {"cell": {"a": 5.33, "c": 17.868}, "sites": [["Cs", "3a", 0, 0, 0], ["Rb", "3a", 0, 0, 0.4905], ["Pt", "3a", 0, 0, 0.7427], ["H", "3a", 0, 0, 0.6494], ["H", "3a", 0, 0, 0.8348]], "relaxed_in": "r²SCAN+rVV10", "before_relaxation": {"source": "a calculated one from the Open Quantum Materials Database", "space_group": "R3m", "cell": {"a": 5.38, "c": 18.086}, "sites": [["Cs", "3a", 0, 0, 0], ["Rb", "3a", 0, 0, 0.4913], ["Pt", "3a", 0, 0, 0.7434], ["H", "3a", 0, 0, 0.65], ["H", "3a", 0, 0, 0.8358]]}}, "notes_on_the_results": {"notes": ["No moments survive from a start with parallel spins.", "The band gap is indirect, from the zone-boundary point k = (0, 0, 1.5) to a point near k = (0, 0.36, 0.11). The least direct gap lies at a point near k = (0, 0.36, 0.11). Here k is in the reciprocal axes of the conventional cell."], "on_the_method": {"known_error": "On compounds with a large volume per atom in our tests, it missed measured formation enthalpies by 0.06 eV per atom and volumes by 1.7% on average. Its competing phases and elements may have used any of our builds. Put on one zero, their energies agreed within 0.13 meV per atom in nine of ten, but about one magnetic run in fifty ended in another state."}}, "run_times": {"relaxation_and_ground_state": ["The learned potential PET-MAD, first guess at the structure, which DFT may not use (5 atoms): 12 s on 4 vCPUs (AMD EPYC).", "Our DFT code, r²SCAN+rVV10 single point, 3 runs (5 atoms): from 4 s (50 k-points) to 10 s (108 k-points, spin-polarised) on 4 vCPUs, summing to 22 s.", "Our DFT code, r²SCAN+rVV10 relaxation (5 atoms, 108 k-points, 5 steps): 17 s on 4 vCPUs (AMD EPYC).", "Our DFT code, r²SCAN+rVV10 single point with band energies, 3 runs (5 atoms, 108 k-points): from 7 s (bands at 38 k-points) to 11 s (bands at 40 k-points) on 4 vCPUs, summing to 29 s.", "Our DFT code, r²SCAN+rVV10+SOC single point with band energies (5 atoms, 50 k-points, bands at 9 k-points): 8 s on 4 vCPUs (AMD EPYC).", "Our DFT code, r²SCAN+rVV10+SOC single point with band energies (5 atoms, 50 k-points, with a search for the band edges over many further k-points): 6 s on 16 vCPUs (AMD EPYC).", "Together these used 7.5 vCPU-minutes."]}}